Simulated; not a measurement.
{"material": "amorphous Si₆₂Mg₁₇Y₁₁B₁₀ oxynitride with 20% N", "nominal_atomic_percent": {"B": 3.89, "Mg": 6.62, "N": 12.21, "O": 48.85, "Si": 24.14, "Y": 4.28}, "how_its_cells_were_made": "The learned potential PET-MAD-S 1.6 cooled 6 melts of about 100 atoms (starting temperature 4100 to 4400 K) at 110 to 120 K/ps, with its pressure corrected to DFT's, to 45% of their starting temperature, and then to 300 K in a few ps. VASP, in r²SCAN+rVV10 without spin, then relaxed each glass's atoms and volume at 0 K. Springs kept the hot anions from pairing. So fast a quench leaves more disorder than a real glass has, and the composition may really crystallise or unmix.", "caution": "Some of these results are doubtful; see the notes after them.", "cells": 6, "density": {"method": "The volume that VASP's r²SCAN+rVV10 gave after the learned potential's quench.", "known_error": "It was 4% from the measured density (root mean square) in 45 oxide glasses and dense films.", "g_per_cm3": 2.94}, "thermal_conductivity": {"method": "Calculated by the harmonic theory of Allen and Feldman, in r²SCAN+rVV10 without spin, by our plane-wave PAW DFT code. That relaxed each cell's atoms again at its volume, to 0.003 eV/Å, and found its force constants by perturbation theory, at 500 eV and Γ. They were interpolated to 4×4×4 wavevectors, with the long-ranged forces of the Born charges. A mode's diffusivity sums its couplings to the others by the heat flux, and we gave that sum's delta function a Gaussian's standard deviation of 1.4 to 1.5 meV, which is four spacings of the lower half of the modes. The modes have Bose–Einstein statistics, and the structure is frozen at every temperature. Anharmonicity, the long free paths of sound waves, any electrons' heat and a film's interfaces are left out.", "known_error": "It usually reads low, and it failed its check on films. For about 55 bulk oxide glasses at room temperature, it gave a median 0.8 of the measured value, and 0.65 to 1.1 for eight in ten. About a quarter of those were measured as diffusivities, which we multiplied by our own heat capacities. For 19 oxide and nitride films the median was 0.8 too, but that range was 0.5 to 1.6, and it predicted the changes between one laboratory's films no better than assuming none. In–Zn and In–Ga–Zn oxides read 0.45 to 0.75, and no oxide of Hf or Zr could be checked. Other temperatures are nearly unchecked, and the cold values can be much lower still, as Si₃N₄'s was at 100 K.", "numerical_tests": "In tests on three to fourteen oxide cells each, other k-points, a higher cutoff or HSE06 moved the value at 300 K by under 2%. Twice the atoms moved Al₂O₃'s by 2%, and SiO₂'s by −1 ± 8%. VASP's force constants, with our own sum, agreed within 3% in two cells.", "at_300_k_w_per_m_k": 0.885, "its_standard_error_over_the_cells": 0.03, "by_cell_at_300_k_w_per_m_k": {"1": 0.991, "2": 0.917, "3": 0.788, "4": 0.831, "5": 0.925, "6": 0.861}, "thermal_diffusivity_at_300_k_mm2_per_s": 0.435, "by_temperature_w_per_m_k": {"100 K": 0.423, "150 K": 0.603, "200 K": 0.728, "250 K": 0.818, "300 K": 0.885, "400 K": 0.975, "500 K": 1.03, "600 K": 1.07}}, "minimum_thermal_conductivity": {"method": "Cahill and Pohl's formula, for comparison, with the speeds of sound from Voigt's averages of VASP's r²SCAN+rVV10 elastic constants. For those a learned potential proposed how the ions follow a strain.", "known_error": "For about 75 oxides and nitrides, the value at 300 K was a median 1.0 times the measured one, and 0.7 to 1.6 for eight in ten. Such cells' Young's moduli average about a fifth under the measured ones, so the speeds are probably a tenth low.", "longitudinal_and_transverse_speeds_km_per_s": [6.45, 3.64], "at_300_k_w_per_m_k": 1.2, "at_high_temperature_w_per_m_k": 1.4}, "thermodynamics": {"method": "Our harmonic sums over the same r²SCAN+rVV10 modes of our DFT code, at constant volume.", "known_error": "They weren't checked against measurements. They leave out anharmonicity, expansion, the glass transition and the configurational entropy.", "heat_capacity_j_per_g_k": {"100 K": 0.241, "150 K": 0.387, "200 K": 0.509, "250 K": 0.61, "300 K": 0.693, "400 K": 0.816, "500 K": 0.898, "600 K": 0.954}, "vibrational_entropy_at_300_k_j_per_k_and_mole_of_atoms": 14.3, "zero_point_energy_mev_per_atom": 99.1}, "vibrations": {"method": "Our sums over the same harmonic r²SCAN+rVV10 modes and Allen–Feldman diffusivities of our DFT code, with the cells pooled. A participation ratio is 1 where all atoms share a mode's energy equally.", "known_error": "They weren't checked against measurements. In four cells of various glasses, VASP's wavenumbers agreed within about 5 cm⁻¹ (root mean square). So small a cell describes the lowest band poorly, and overstates a localised mode's participation ratio.", "columns": ["per cent of the modes", "their mean diffusivity in mm²/s", "per cent of the conductivity at 300 K", "their mean participation ratio at Γ", "per cent of the infrared intensity at Γ, by the Born charges of every cell"], "by_wavenumber_per_cm": {"0 to 100": [4.7, 0.879, 15.3, 0.28, 0.4], "100 to 200": [12.8, 0.605, 27.6, 0.39, 2.0], "200 to 300": [13.5, 0.477, 21.4, 0.43, 3.1], "300 to 400": [12.9, 0.39, 15.0, 0.44, 5.8], "400 to 500": [11.8, 0.327, 9.9, 0.43, 9.5], "500 to 600": [8.0, 0.258, 4.5, 0.35, 5.7], "600 to 700": [5.8, 0.194, 2.0, 0.26, 3.6], "700 to 800": [6.0, 0.178, 1.5, 0.24, 6.2], "800 to 900": [5.1, 0.131, 0.7, 0.17, 11.8], "900 to 1000": [6.8, 0.155, 0.9, 0.16, 18.9], "1000 to 1100": [6.1, 0.198, 0.8, 0.14, 15.1], "1100 to 1200": [3.9, 0.189, 0.3, 0.1, 8.9], "1200 to 1300": [1.4, 0.123, 0.1, 0.06, 3.4], "1300 to 1400": [0.6, 0.104, 0.0, 0.03, 2.5], "1400 to 1500": [0.4, 0.077, 0.0, 0.02, 1.6], "1500 to 1600": [0.1, 0.02, 0.0, 0.02, 0.3], "1800 to 1900": [0.1, 0.048, 0.0, 0.02, 0.3], "1900 to 2000": [0.2, 0.03, 0.0, 0.02, 1.1]}}, "dielectric_response": {"method": "Perturbation theory in r²SCAN+rVV10 by our DFT code, on a shifted 2×2×2 mesh, with the ions' part from the harmonic modes at Γ. One soft mode can dominate that part in a cell, so these are medians over every cell.", "known_error": "These weren't themselves checked against measurements. In 356 oxide cells both constants were a median 2% above those of a method in VASP, whose static constant erred by about 25% against measured oxides. That one was 1.6 to 1.8 times too high for five of nine films with much La or Zr, and only 0.4 to 0.6 of the four highest measured constants, those of Nb₂O₅, SrTa₂O₆, LaLuO₃ and a bismuth borate.", "electronic_dielectric_constant": 2.83, "static_dielectric_constant": 7.32, "mean_born_charges_e": {"B": 2.02, "Mg": 2.1, "N": -2.08, "O": -1.8, "Si": 3.16, "Y": 3.61}}, "notes_on_the_results": {"caution": ["In these cells, as last relaxed in r²SCAN+rVV10 by our DFT code, boron has only two neighbours within 2 Å at 4 of 23 sites. The learned potential's fast quench often leaves such atoms, which a real glass needn't have. In r²SCAN+rVV10, cells with them typically have a harmonic mode at 1,800 to 2,100 cm⁻¹, which cells without them lack."]}, "run_times": ["r²SCAN+rVV10 relaxation, perturbation theory with a field and Allen–Feldman sums in our DFT code, 6 runs (98 to 103 atoms): 397 to 560 s each on 16 vCPUs (AMD EPYC)."]}